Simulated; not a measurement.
{"formula": "Ca2Ir2Si", "space_group": "C2/c", "property": "pair of antisites", "of": {"defect": "Ir and Si on each other's sites", "charge": 0}, "method": {"name": "r²SCAN supercell, relaxed in a fixed cell", "program": "dft", "known_error": "It wasn't checked against measurement; in our tests larger cells changed it by up to 0.52 eV, and may change it by more where the two atoms aren't neighbours or leave their sites."}, "notes": ["Two nearby atoms of unlike elements, from among Ca, Ir and Si, were exchanged in a supercell of 60 atoms that repeats every 9.7 Å, and all atoms were relaxed in the fixed cell.", "The values leave out spin–orbit coupling."], "structure": {"cell": {"a": 9.675, "b": 5.821, "c": 7.288, "beta": 100.45}, "sites": [["Ca", "8f", 0.1459, 0.1313, 0.1388], ["Ir", "8f", 0.1324, 0.3571, 0.51], ["Si", "4e", 0, 0.5647, 0.25]], "relaxed_in": "r²SCAN", "starting_structure": "a measured one from the Crystallography Open Database"}, "values": {"energy_to_exchange_two_nearby_atoms_eV": 2.38}, "ground_state": {"method": "r²SCAN", "program": "dft", "energy_above_hull_meV_per_atom": 0, "magnetic_order": "none"}, "notes_on_the_results": {"notes": ["The cheapest pair that stays exchanged is Ir–Si (2.39 Å), whose exchange takes 2.38 eV.", "The mean distance to the atoms that were nearest to each site goes from 2.47 to 2.47 Å with Si on Ir's site (2 Ir and 1 Si, which end at 2.31 to 2.65 Å) and from 2.40 to 2.55 Å with Ir on Si's site (1 Si and 3 Ir, which end at 2.31 to 2.66 Å).", "A learned potential (PET-OMat) gave DFT its first guesses, and found no other low minimum by pushing the atoms around this pair, leaving aside any in which it goes back. Also relaxed: Ir–Si (2.41 Å), 0.25 eV higher. That comparison is only on the relaxation's coarser k-points. Ca–Ir (3.12 Å) and Ca–Ir (3.03 Å) don't count, since on relaxing one of the two atoms goes back to its own site. Further pairs were relaxed only with that potential, which puts Ca–Si (3.42 Å), Ca–Si (3.40 Å), Ca–Si (3.07 Å) and 2 more higher, though it can misrank them."]}, "run_times": {"this_property": ["The learned potential PET-OMat, relaxations of a supercell with an antisite pair (60 atoms, 9 defect positions): 43 s on 16 vCPUs (AMD EPYC).", "r²SCAN relaxation in a fixed cell, 5 runs (60 atoms, 18 k-points): from 61 s (4 steps) to 4.2 min (17 steps) on 16 vCPUs (AMD EPYC), summing to 12 min.", "r²SCAN single point, 10 runs: from 20 s (10 atoms, 720 k-points) to 3.6 min (60 atoms, 120 k-points) on 16 vCPUs (AMD EPYC), summing to 20 min.", "r²SCAN single point (10 atoms, 108 k-points): 14 s on 4 vCPUs (AMD EPYC).", "Together these used 8.7 vCPU-hours.", "Its runs, timed or not, include those on the perfect crystal."]}}